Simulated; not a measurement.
{"formula": "Sn6TeSe3S2", "space_group": "C2/m", "property": "orbital make-up of the electronic states", "method": {"name": "r²SCAN+rVV10, with Löwdin's projections of the states", "program": "our DFT code", "known_error": "In our tests on 61 crystals, our DFT code and VASP agreed within 0.05 eV on a centre and 1 point on a share nine times in ten, but another choice of orbitals often changes a share by 10 to 60% of itself, and typically moves a centre by 0.1 eV, or by 0.3 for an early metal's d and 0.7 for a metal's p."}, "notes": ["Our DFT code projects the states on free atoms' orbitals, made orthogonal by Löwdin's method, and our own script averages over energy, so counts and shares are approximate.", "A shell's centre is the mean energy of the middle 80% of its filled states, over all its element's atoms, and its marks are the means around their 10% and 90% points. Its count includes its share of the bonds, so a formally empty shell has one too.", "Energies are from the Fermi level, and states are counted down to −17 eV. A shell may have gaps between its marks, so its centre is a mean and needn't be a level. Weight in a distant band can pull a mark far out, and the centre too.", "Densities of states are of both spins, and are converged to about 5%, except beside narrow peaks and in dips. Those at the Fermi level are averaged over about 0.1 eV, so beside a steep edge they take in its tail.", "The rest of the states lies in shells that aren't named, such as most elements' outer s, or in no orbital, as between the atoms.", "These states are calculated without spin–orbit coupling, which would split Se 4p, Sn 5p and Te 5p."], "caution": "The crystal's structure or ground state is in some doubt; see the notes after the results.", "structure": {"cell": {"a": 17.754, "b": 4.16, "c": 8.894, "beta": 96.7}, "sites": [["Sn", "4i", 0.177, 0, 0.5768], ["Sn", "4i", 0.1784, 0, 0.0813], ["Sn", "4i", 0.4934, 0, 0.7347], ["Te", "2a", 0, 0, 0], ["Se", "2c", 0, 0, 0.5], ["Se", "4i", 0.3427, 0, 0.229], ["S", "4i", 0.3319, 0, 0.7349]], "relaxed_in": "r²SCAN+rVV10", "starting_structure": "a calculated one from the Alexandria database"}, "values": {"filled_shells": {"Sn 5s": {"electrons_per_atom": 1.8, "centre_eV": -6.39, "lower_mark_eV": -9.6, "upper_mark_eV": -1.4}, "Sn 5p": {"electrons_per_atom": 1.8, "centre_eV": null, "lower_mark_eV": null, "upper_mark_eV": -1.6}, "Te 5s": {"electrons_per_atom": 1.8, "centre_eV": -11.63, "lower_mark_eV": -12.1, "upper_mark_eV": -7.7}, "Te 5p": {"electrons_per_atom": 4.3, "centre_eV": -3.08, "lower_mark_eV": -6.7, "upper_mark_eV": -1.1}, "Se 4p": {"electrons_per_atom": 4.5, "centre_eV": -3.55, "lower_mark_eV": -7.0, "upper_mark_eV": -1.4}, "S 3p": {"electrons_per_atom": 4.6, "centre_eV": -3.75, "lower_mark_eV": -7.1, "upper_mark_eV": -1.6}}, "states_at_the_fermi_level_per_eV_per_atom": 0.04, "mean_states_per_eV_per_atom_in_ranges_from_the_fermi_level": {"−1.5 to 0 eV": 0.3, "−0.3 to 0 eV": 0.063, "0 to 0.3 eV": 0.055, "0 to 1.5 eV": 0.32}, "shares_at_the_fermi_level_percent": {"Sn 5p": 40, "Sn 5s": 20, "Se 4p": 16, "Te 5p": 8, "S 3p": 7, "Te 5s": 1, "the rest": 7}, "states_at_the_fermi_level_per_eV_per_atom_of_its_element": {"Sn 5s": 0.016, "Sn 5p": 0.032, "Te 5s": 0.005, "Te 5p": 0.041, "Se 4p": 0.026, "S 3p": 0.016}}, "ground_state": {"method": "r²SCAN+rVV10", "program": "our DFT code", "energy_above_hull_meV_per_atom": 65, "magnetic_order": "none"}, "notes_on_the_results": {"notes": ["Part of Sn 5p lies far down, among the s bands, which pull its lower mark down to −12.7 eV, and can pull its centre too, which comes out at −4.57 eV, so neither is given as a value.", "Within 1.5 eV of the Fermi level the density of states, per eV and atom and averaged over about 0.1 eV, is highest (0.64) at the lower end of that range. Within 1.5 eV of the Fermi level it is lowest (0.040) at the Fermi level.", "The remaining notes are on the crystal's structure and ground state.", "The crystal's relaxation moved far from the starting structure."]}, "run_times": {"this_property": ["Our DFT code, r²SCAN+rVV10 single point with density of states (12 atoms, 196 k-points, 2,048-point k-mesh for the density of states): 95 s on 16 vCPUs (AMD EPYC)."]}}